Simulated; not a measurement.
{"formula": "Sr2Ni5Zn5", "space_group": "Pmmm", "property": "Bader charges", "method": {"name": "r²SCAN, with Bader's analysis of the density", "program": "our DFT code", "known_error": "In our tests on over 100 crystals, our DFT code's and VASP's mean charges of an element differed by 0.01 e in the median, and by about 0.3 e at most, in perchlorates, where our DFT code's match a calculation with all the electrons."}, "notes": ["Sites are numbered by element in the order of the structure's list, and are given only where an element's atoms differ by 0.05 e or more.", "A Bader charge is not an oxidation state: in a salt it's usually smaller, and in an alloy it also counts how the atoms share the space.", "Our own script averages the atoms' charges, and gives any maximum of the density on a bond between two like atoms of a non-metal or metalloid to those atoms.", "Electrons between the atoms, as in an electride, count as an atom's unless the density has a maximum there."], "values": {"mean_charges_e": {"Sr": 1.31, "Ni": -0.43, "Zn": -0.1}, "charges_of_unlike_sites_e": {"Zn1": -0.17, "Zn2": -0.04, "Zn3": -0.12}, "mean_basin_volumes_Å3": {"Sr": 17.4, "Ni": 16.0, "Zn": 14.8}}, "structure": {"cell": {"a": 3.912, "b": 5.271, "c": 9.165}, "sites": [["Sr", "1a", 0, 0, 0], ["Sr", "1g", 0, 0.5, 0.5], ["Ni", "1d", 0.5, 0, 0.5], ["Ni", "4v", 0.5, 0.2473, 0.2526], ["Zn", "1f", 0.5, 0.5, 0], ["Zn", "2q", 0, 0, 0.3327], ["Zn", "2r", 0, 0.5, 0.1788]], "relaxed_in": "r²SCAN", "starting_structure": "a calculated one from the Alexandria database"}, "ground_state": {"method": "r²SCAN", "program": "our DFT code", "energy_above_hull_meV_per_atom": 35, "magnetic_order": "none"}, "run_times": {"this_property": ["Our DFT code, r²SCAN single point with Bader charges (12 atoms, 448 k-points): 57 s on 4 vCPUs (AMD EPYC)."]}}